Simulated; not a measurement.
{"title": "On HfF₄(100), one Hf atom takes 3 HCOO in exchange for the surface's halide", "sort": "ligand exchange", "process": "A model of a step in thermal atomic layer etching. Materials and reagents are varied systematically, so this pair needn't be a known or workable etch.", "surface": "HfF₄(100). The reacting atom is one of the top Hf atoms, chosen for its low coordination. It starts with 6 F as neighbours, of which 1 F is terminal.", "notation": "Each energy is that of its equation's right side less the left, so it's negative where energy is released. What isn't in square brackets is a gas.", "series": [{"series": "On fluorides and fluorinated surfaces, a metal atom takes 3 HCOO in exchange for the surface's halide", "what_changes": "the surface", "here": "HfF₄(100)"}, {"series": "On surfaces of HfF₄, a metal atom takes 3 HCOO in exchange for the surface's halide", "what_changes": "the face or the site", "here": "HfF₄(100)"}, {"series": "On HfF₄(100), one Hf atom takes 3 of an anionic ligand in exchange for the surface's halide", "what_changes": "the ligand", "here": "HCOO"}, {"series": "On HfF₄(100), one Hf atom takes one HCOO after another", "what_changes": "their number", "here": 3}], "method": {"slab": "The slab was cut from the crystal, at r²SCAN+rVV10's lattice, as a stoichiometric and nonpolar one whose ending the learned potential PET-MAD chose. Both its sides were relaxed in r²SCAN+rVV10 before its lowest atoms were held. For this record DFT relaxed all but the 54 held atoms of the slab's 160 (Hf₃₂F₁₂₈), in a periodic cell of 12.51 by 12.51 Å at 104° (1.52 nm²) that is 32.5 Å high.", "dft": "Plane-wave PAW DFT in our DFT code, with a cutoff of 570 eV (around which the plane waves fade out), the Γ point alone, Gaussian smearing of 0.02 eV and a dipole correction. Each gas is one molecule in a box, at the same cutoff. Structures were converged on r²SCAN+rVV10's own forces, to 0.03 eV/Å unless a doubt says otherwise, by our optimiser, in which a learned potential only chooses the next point. Each energy is then a single point with a search for lower electronic states, magnetic ones included. The values in HSE06-D3(BJ), rev-vdW-DF2, RPBE and ωB97M-V are such single points on r²SCAN+rVV10's structures, and not those methods' own minima or saddles. RPBE has no dispersion term, so can put a state that dispersion binds, as it does a large adsorbed molecule, far too high.", "search": "Each changed surface was searched with the potential PET-MAD-S 1.6, learned from r²SCAN without spin, with D3(BJ) added, in 480 relaxations from random starts, short hot dynamics, ligands placed anew and hops of anions. Only forms in which every ligand is whole and bonded to the reacting atom, and no other metal atom has moved by over 1.6 Å, were counted. Those counts include a deeper search, from new starts and with more moves of anions, for the surface with 2 HCOO on its Hf atom and 2 F fewer, the surface with 3 HCOO on its Hf atom and 3 F fewer and the surface without its Hf atom and 4 F. The vacancy was also searched without the limit on moves, which gained 0.1 eV at most. More starts were then made from these states' forms and their relatives' (with other ligands, or more or fewer, on this slab or a like one), and most were first relaxed and ranked with a second learned potential. Such a start led DFT to the given form of [the surface with 2 HCOO on its Hf atom and 2 F fewer]. This record's counts and times leave out that ranking, and the starts that weren't kept. Molecules' shapes and spins were searched with the learned potential OrbMol-v2. DFT relaxed the lowest one or few of each, and its own lowest is given. A lower form may exist.", "crystal": "The bulk crystal is HfF₄ in the space group C2/c, relaxed in r²SCAN+rVV10, with a 3×3×4 mesh of k-points."}, "known_errors": ["This sort missed our check against the temperatures at which chlorosilanes and TiCl₄ begin to etch fluoride powders, which tests only an order. Over 17 cases, the energy of an atom's whole removal from one flat face in r²SCAN+rVV10 put 28 of 38 like pairs (74%) in the measured order, where the mark was 75% and chance gives 50%. Those cases rest on seven slabs, and no other ligand or sort of surface was tested.", "A search with twice the effort and another seed led DFT to a form of one of the changed surfaces over 0.1 eV lower in 11 of 46 repeated cases (by up to 1.33 eV). Those repeats were made without any deeper search. On halides, slabs with 1.5 to 2.1 times the atoms changed 12 cases' energies by 0.076 eV on average (2.1% of their mean size), and by at most 0.22. VASP, on the same structures and where it found the same total moments, changed 26 cases' energies by 0.035 eV on average (1.3% of their mean size), and by at most 0.18. A finer k-mesh changed 24 cases' energies by 0.007 eV on average (0.2% of their mean size), and by at most 0.08.", "With two or more ligands on the atom, one search alone can miss a far lower form. ", "Molecules and crystals passed our check of the changes between like cases, against measured or tabulated enthalpies, which include the vibrations that these energies lack. r²SCAN+rVV10's mean errors, with their shares of the enthalpies' mean size, were 0.17 eV (5%) for 19 sublimations of halides, 0.10 eV (9%) for 13 gaseous dimers and adducts, 0.31 eV (33%) for 9 gas reactions that each exchange two to four F for Cl (half of it from InF₃ alone) and 0.33 eV (35%) for 4 reactions that form gaseous acetylacetonates. In the first two groups its values mostly lie above the enthalpies. On r²SCAN+rVV10's structures the four shares were 4, 8, 50 and 52% in HSE06-D3(BJ); 11, 10, 39 and 46% in rev-vdW-DF2; 43, 42, 41 and 53% in RPBE; 4, 5, 35 and 24% in ωB97M-V.", "Energies are electronic ones, extrapolated to no smearing, with no zero-point, thermal or entropy terms and no spin–orbit coupling. They hold for this slab and coverage, and the slab's size wasn't varied for this case.", "These are differences between minima. No barrier was calculated, nor any decomposition of the ligands, and each gas is the one written molecule, though some would condense or form larger ones."], "values": [{"quantity": "energy to take up the last ligand from its acid", "definition": "[the surface with 2 HCOO on its Hf atom and 2 F fewer] + HCOOH → [the surface with 3 HCOO on its Hf atom and 3 F fewer] + HF", "eV": {"r²SCAN+rVV10": -0.36, "HSE06-D3(BJ)": -0.29, "rev-vdW-DF2": -0.25, "RPBE": 0.33, "ωB97M-V": -0.45}, "agreement": "The 4 methods with dispersion agree on the sign, and span 0.20 eV, or 56% of r²SCAN+rVV10's value. RPBE, without dispersion, has the opposite sign to r²SCAN+rVV10."}, {"quantity": "energy for the atom to leave with its ligands", "definition": "[the surface with 3 HCOO on its Hf atom and 3 F fewer] → [the surface without its Hf atom and 4 F] + HfF(HCOO)₃", "eV": {"r²SCAN+rVV10": 5.31, "HSE06-D3(BJ)": 4.82, "rev-vdW-DF2": 4.08, "RPBE": 0.94, "ωB97M-V": 5.45}, "agreement": "The 4 methods with dispersion agree on the sign, and span 1.37 eV, or 26% of r²SCAN+rVV10's value. RPBE, without dispersion, has the same sign as r²SCAN+rVV10."}, {"quantity": "energy for the atom to leave as its plain halide", "definition": "[the starting surface] → [the surface without its Hf atom and 4 F] + HfF₄", "eV": {"r²SCAN+rVV10": 3.65, "HSE06-D3(BJ)": 3.23, "rev-vdW-DF2": 2.69, "RPBE": 0.81, "ωB97M-V": 3.69}, "agreement": "The 4 methods with dispersion agree on the sign, and span 1.00 eV, or 27% of r²SCAN+rVV10's value. RPBE, without dispersion, has the same sign as r²SCAN+rVV10."}, {"quantity": "energy of the whole removal from this site", "definition": "[the starting surface] + 3 HCOOH → [the surface without its Hf atom and 4 F] + HfF(HCOO)₃ + 3 HF", "eV": {"r²SCAN+rVV10": 4.02, "HSE06-D3(BJ)": 3.7, "rev-vdW-DF2": 3.31, "RPBE": 1.99, "ωB97M-V": 3.98}, "agreement": "The 4 methods with dispersion agree on the sign, and span 0.71 eV, or 18% of r²SCAN+rVV10's value. RPBE, without dispersion, has the same sign as r²SCAN+rVV10."}, {"quantity": "energy of the whole removal from the bulk crystal", "definition": "[one Hf atom's share of the bulk crystal] + 3 HCOOH → HfF(HCOO)₃ + 3 HF", "eV": {"r²SCAN+rVV10": 3.1, "HSE06-D3(BJ)": 2.86, "rev-vdW-DF2": 2.6, "RPBE": 1.67, "ωB97M-V": 3.07}, "agreement": "The 4 methods with dispersion agree on the sign, and span 0.50 eV, or 16% of r²SCAN+rVV10's value. RPBE, without dispersion, has the same sign as r²SCAN+rVV10."}], "states": {"about": "All of these are r²SCAN+rVV10's, unless a key names another method. An atom's number is its place in the cell, and a bonded neighbour is any atom within about 1.3 times the sum of the covalent radii. A slab's gap and edges are those of the whole thin slab at its k-points, surface states and underside included, so they aren't the material's own. Where a molecule has no bound empty level, its LUMO is a state of its box. The dipole is the whole cell's, and is positive where its positive end is on top. Numbers differ from state to state. Positions are those of the reacting atom, its ligands and their bonded neighbours, or of the atoms around a vacancy, with the vacuum along +z.", "each": [{"state": "the starting surface", "formula": "Hf₃₂F₁₂₈", "bonded_neighbours_Å": {"Hf30": "F148 1.87, F128 2.01, F134 2.02, F117 2.02, F139 2.04, F109 2.11"}, "bonds_that_tie_it_to_the_surface_Å": {"Hf30": [2.01, 2.02, 2.02, 2.04, 2.11]}, "bader_charges_e": {"Hf30": 2.91}, "gap_eV": {"r²SCAN+rVV10": 6.05, "HSE06-D3(BJ)": 7.61}, "band_edges_from_the_vacuum_eV": {"r²SCAN+rVV10": {"highest_filled": -10.83, "lowest_empty": -4.78}, "HSE06-D3(BJ)": {"highest_filled": -11.99, "lowest_empty": -4.38}}, "dipole_e_Å": 0.0, "positions_Å": "Hf30 4.20 6.51 17.83; F109 5.38 6.00 16.17; F117 4.10 4.52 18.15; F128 5.95 7.34 18.35; F134 3.69 8.34 17.14; F139 2.76 6.08 16.46; F148 3.32 6.80 19.46"}, {"state": "the surface with 2 HCOO on its Hf atom and 2 F fewer", "formula": "Hf₃₂C₂H₂O₄F₁₂₆", "other_starts_relaxed_by_dft_lie_higher_by_eV": [0.16, 0.17, 0.28, 0.4], "bonded_neighbours_Å": {"Hf30": "F109 2.03, F134 2.04, F128 2.07, F117 2.07, F139 2.08, O163 2.06, O161 2.10"}, "bonds_that_tie_it_to_the_surface_Å": {"Hf30": [2.03, 2.04, 2.07, 2.07, 2.08]}, "ligands'_bonds_to_metal_atoms_Å": ["HCOO: O159–Hf21 2.16, O161–Hf30 2.10", "HCOO: O163–Hf30 2.06, O165–Hf24 2.19"], "rise_from_its_starting_place_Å": -0.06, "bader_charges_e": {"Hf30": 2.92, "O159": -1.26, "O161": -1.27, "O163": -1.26, "O165": -1.26, "sum over the ligands": -1.33}, "gap_eV": {"r²SCAN+rVV10": 5.31, "HSE06-D3(BJ)": 6.72}, "dipole_e_Å": 0.6}, {"state": "the surface with 3 HCOO on its Hf atom and 3 F fewer", "formula": "Hf₃₂C₃H₃O₆F₁₂₅", "other_starts_relaxed_by_dft_lie_higher_by_eV": [0.44], "bonded_neighbours_Å": {"Hf30": "F134 2.06, F117 2.10, F141 2.11, F109 2.12, F139 2.14, O166 2.11, O158 2.12, O164 2.18"}, "bonds_that_tie_it_to_the_surface_Å": {"Hf30": [2.06, 2.1, 2.11, 2.12, 2.14]}, "ligands'_bonds_to_metal_atoms_Å": ["HCOO: O158–Hf30 2.12, O160–Hf24 2.15", "HCOO: O162–Hf29 2.05, O164–Hf30 2.18", "HCOO: O166–Hf30 2.11, O168–Hf21 2.14"], "rise_from_its_starting_place_Å": 0.06, "bader_charges_e": {"Hf30": 2.93, "O158": -1.26, "O160": -1.27, "O162": -1.26, "O164": -1.24, "O166": -1.26, "O168": -1.26, "sum over the ligands": -1.99}, "gap_eV": {"r²SCAN+rVV10": 5.07, "HSE06-D3(BJ)": 6.48}, "band_edges_from_the_vacuum_eV": {"r²SCAN+rVV10": {"highest_filled": -8.85, "lowest_empty": -3.79}, "HSE06-D3(BJ)": {"highest_filled": -9.81, "lowest_empty": -3.33}}, "dipole_e_Å": 0.86, "positions_Å": "Hf21 7.59 8.66 17.82; Hf24 2.94 2.75 17.84; Hf29 2.64 10.14 16.93; Hf30 4.22 6.58 17.89; F109 5.51 5.97 16.33; F117 4.08 4.49 18.02; F134 3.32 8.20 16.98; F139 2.94 5.96 16.29; F141 5.65 8.10 17.56; O158 2.36 6.31 18.87; C159 1.52 5.39 19.09; O160 1.63 4.19 18.76; H161 0.61 5.68 19.62; O162 3.16 9.93 18.91; C163 3.67 9.14 19.76; O164 4.08 7.98 19.56; H165 3.74 9.53 20.78; O166 5.80 5.94 19.15; C167 7.04 5.99 19.35; O168 7.85 6.77 18.78; H169 7.45 5.29 20.08"}, {"state": "HCOOH", "formula": "CH₂O₂", "bonded_neighbours_Å": {"H1": "O2 0.97"}, "bader_charges_e": {"H1": 0.59, "O4": -1.21}}, {"state": "HF", "formula": "HF", "bonded_neighbours_Å": {"H1": "F2 0.92"}, "bader_charges_e": {"H1": 0.72, "F2": -0.72}}, {"state": "the surface without its Hf atom and 4 F", "formula": "Hf₃₁F₁₂₄", "other_starts_relaxed_by_dft_lie_higher_by_eV": [0.05, 0.13, 0.31], "bonded_neighbours_Å": {"F136": "Hf30 1.91", "F115": "Hf24 1.88", "Hf21": "F126 1.88, F138 1.89, F108 2.01, F109 2.11, F125 2.13, F112 2.14", "Hf24": "F115 1.88, F140 1.89, F141 2.03, F116 2.07, F121 2.11, F130 2.13", "Hf29": "F143 1.86, F129 2.03, F123 2.05, F128 2.06, F127 2.06, F137 2.08", "Hf22": "F52 2.02, F50 2.03, F112 2.04, F53 2.04, F45 2.08, F118 2.08, F111 2.09", "F126": "Hf21 1.88", "Hf25": "F139 1.88, F131 1.91, F122 2.13, F141 2.14, F117 2.15, F114 2.16, F108 2.20"}, "gap_eV": {"r²SCAN+rVV10": 5.8, "HSE06-D3(BJ)": 7.39}, "dipole_e_Å": -0.1, "positions_Å": "Hf21 -1.84 -3.47 17.81; Hf22 -2.16 -6.42 15.01; Hf24 2.93 2.53 17.92; Hf25 -0.41 0.39 17.89; Hf29 2.57 10.26 16.90; F115 2.97 4.06 19.01; F126 -1.27 -4.56 19.22; F136 2.88 6.15 16.21"}, {"state": "HfF(HCOO)₃", "formula": "HfC₃H₃O₆F", "other_starts_relaxed_by_dft_lie_higher_by_eV": [0.1], "bonded_neighbours_Å": {"Hf1": "F2 1.89, O7 2.16, O5 2.17, O11 2.17, O13 2.22, O3 2.22, O9 2.22, C12 2.54, C4 2.54, C8 2.54"}, "bader_charges_e": {"Hf1": 2.76, "F2": -0.69, "O3": -1.24, "O5": -1.23, "O7": -1.23, "O9": -1.24, "O11": -1.23, "O13": -1.25}, "homo_lumo_gap_eV": {"r²SCAN+rVV10": 5.79, "HSE06-D3(BJ)": 7.2}, "positions_Å": "Hf1 7.38 7.75 9.59; F2 6.46 6.53 10.70; O3 8.02 9.02 11.29; C4 7.10 9.83 11.01; O5 6.35 9.60 10.01; H6 6.95 10.73 11.62; O7 6.04 7.88 7.89; C8 6.57 6.86 7.34; O9 7.53 6.28 7.92; H10 6.19 6.49 6.38; O11 9.40 7.02 9.88; C12 9.86 7.90 9.10; O13 9.08 8.73 8.54; H14 10.94 7.95 8.90"}, {"state": "HfF₄", "formula": "HfF₄", "bonded_neighbours_Å": {"Hf1": "F5 1.89, F2 1.89, F4 1.89, F3 1.89"}, "bader_charges_e": {"Hf1": 2.78, "F5": -0.69}}]}, "run_times": ["r²SCAN+rVV10 relaxation in our DFT code, with the learned potential PET-MAD choosing the steps, 16 runs (155 to 169 atoms): 59 to 254 s each on 16 vCPUs (AMD EPYC, AMD EPYC 9755, Intel Xeon).", "r²SCAN+rVV10 single point in our DFT code, with a search for lower electronic states, 16 runs (155 to 169 atoms): 144 to 2,993 s each on 16 vCPUs (AMD EPYC, AMD EPYC 9755, Intel Xeon).", "search for low forms with the learned potential PET-MAD and D3(BJ), 7 runs (155 to 169 atoms): 1,721 to 5,680 s each on 16 vCPUs (AMD EPYC, Intel Xeon).", "search for low forms with the learned potential PET-MAD and D3(BJ), 3 runs (155 to 160 atoms): 2,916 to 3,122 s each on 32 vCPUs (AMD EPYC).", "rev-vdW-DF2 single point in our DFT code, with a search for lower electronic states, 5 runs (155 to 169 atoms): 68 to 249 s each on 16 vCPUs (AMD EPYC, AMD EPYC 9755).", "RPBE single point in our DFT code, with a search for lower electronic states, 5 runs (155 to 169 atoms): 55 to 223 s each on 16 vCPUs (AMD EPYC, AMD EPYC 9755).", "HSE06-D3(BJ) single point in our DFT code, with a search for lower electronic states, 2 runs (155 to 160 atoms): 26 to 29 s each on one H200.", "ωB97M-V single point in our DFT code, with a search for lower electronic states, 2 runs (155 to 160 atoms): 72 to 75 s each on one H200.", "HSE06-D3(BJ) single point in our DFT code, with a search for lower electronic states, 3 runs (155 to 169 atoms): 26 to 44 s each on one H100.", "ωB97M-V single point in our DFT code, with a search for lower electronic states, 3 runs (155 to 169 atoms): 77 to 93 s each on one H100.", "search for a molecule's low forms with the learned potential OrbMol-v2, 4 runs (2 to 14 atoms): 11 to 33 s each on 8 vCPUs (AMD EPYC, Intel Xeon).", "r²SCAN+rVV10 relaxation of a molecule in our DFT code, with the learned potential OrbMol-v2 choosing the steps, 5 runs (2 to 14 atoms): 12 to 52 s each on 16 vCPUs (AMD EPYC).", "r²SCAN+rVV10 single point of a molecule in our DFT code, with a search for lower electronic states, 3 runs (2 to 5 atoms): 32 to 57 s each on 8 vCPUs (AMD EPYC).", "rev-vdW-DF2 single point of a molecule in our DFT code, with a search for lower electronic states, 3 runs (2 to 5 atoms): 18 to 22 s each on 8 vCPUs (AMD EPYC).", "RPBE single point of a molecule in our DFT code, with a search for lower electronic states, 3 runs (2 to 5 atoms): 9 to 13 s each on 8 vCPUs (AMD EPYC).", "HSE06-D3(BJ) single point of a molecule in our DFT code, with a search for lower electronic states, 2 runs (2 to 5 atoms): 19 to 28 s each on 8 vCPUs (AMD EPYC).", "ωB97M-V single point of a molecule in our DFT code, with a search for lower electronic states, 2 runs (2 to 5 atoms): 66 to 72 s each on 8 vCPUs (AMD EPYC).", "r²SCAN+rVV10 single point of a molecule in our DFT code, with a search for lower electronic states, 2 runs (14 atoms): 49 to 75 s each on 16 vCPUs (AMD EPYC, Intel Xeon).", "rev-vdW-DF2 single point of a molecule in our DFT code, with a search for lower electronic states (14 atoms): 38 s on 16 vCPUs (AMD EPYC).", "RPBE single point of a molecule in our DFT code, with a search for lower electronic states (14 atoms): 20 s on 16 vCPUs (AMD EPYC).", "HSE06-D3(BJ) single point of a molecule in our DFT code, with a search for lower electronic states, 2 runs (5 to 14 atoms): 11 to 12 s each on one H200.", "ωB97M-V single point of a molecule in our DFT code, with a search for lower electronic states (14 atoms): 36 s on one H200.", "ωB97M-V single point of a molecule in our DFT code, with a search for lower electronic states (5 atoms): 17 s on one H100.", "r²SCAN+rVV10 single point of the bulk crystal in our DFT code, with a search for lower electronic states (30 atoms): 32 s on 16 vCPUs (AMD EPYC).", "rev-vdW-DF2 single point of the bulk crystal in our DFT code, with a search for lower electronic states (30 atoms): 13 s on 16 vCPUs (AMD EPYC).", "RPBE single point of the bulk crystal in our DFT code, with a search for lower electronic states (30 atoms): 12 s on 16 vCPUs (AMD EPYC).", "HSE06-D3(BJ) single point of the bulk crystal in our DFT code, with a search for lower electronic states (30 atoms): 26 s on one H200.", "ωB97M-V single point of the bulk crystal in our DFT code, with a search for lower electronic states (30 atoms): 43 s on one H200."]}